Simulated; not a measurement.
{"formula": "Sr4CaMg5", "space_group": "P4/mmm", "property": "electric field gradients and quadrupole couplings", "method": {"name": "r²SCAN", "program": "dft", "known_error": "In our tests on 74 crystals, 83 quadrupole couplings of various elements lay typically 10% from the measured ones, and within 25% four times in five, though small ones can be far off."}, "notes": ["The gradients are for atoms at rest. Vzz is the tensor's principal value of largest size. A coupling is the size of eQVzz/h, for the isotope's tabulated quadrupole moment Q (Stone, IAEA, INDC(NDS)-0833, 2021). A site's number counts its element's sites in the structure's order."], "caution": "Some of these results are doubtful; see the notes after them.", "values": {"sites": {"Sr1": {"Vzz_1e21_V_per_m2": -0.62, "asymmetry": 0.0, "isotope": "87Sr", "quadrupole_coupling_size_MHz": 4.57, "highest_NQR_line_MHz": 0.761}, "Sr2": {"Vzz_1e21_V_per_m2": -0.6, "asymmetry": 0.0, "isotope": "87Sr", "quadrupole_coupling_size_MHz": 4.39, "highest_NQR_line_MHz": 0.732}, "Ca": {"Vzz_1e21_V_per_m2": 0.71, "asymmetry": 0.0, "isotope": "43Ca", "quadrupole_coupling_size_MHz": 0.697, "highest_NQR_line_MHz": 0.149}, "Mg1": {"Vzz_1e21_V_per_m2": -0.05, "asymmetry": 0.0, "Vzz_axis": "along c", "isotope": "25Mg", "quadrupole_coupling_size_MHz": 0.217, "highest_NQR_line_MHz": 0.065}, "Mg2": {"Vzz_1e21_V_per_m2": -0.1, "asymmetry": 0.0, "Vzz_axis": "along c (towards a neighbouring Mg)", "isotope": "25Mg", "quadrupole_coupling_size_MHz": 0.477, "highest_NQR_line_MHz": 0.143}, "Mg3": {"Vzz_1e21_V_per_m2": 0.01}}}, "structure": {"cell": {"a": 4.143, "c": 20.873}, "sites": [["Sr", "2g", 0, 0, 0.1927], ["Sr", "2g", 0, 0, 0.3974], ["Ca", "1a", 0, 0, 0], ["Mg", "1d", 0.5, 0.5, 0.5], ["Mg", "2h", 0.5, 0.5, 0.0876], ["Mg", "2h", 0.5, 0.5, 0.2954]], "relaxed_in": "r²SCAN", "starting_structure": "a calculated one from the Alexandria database"}, "ground_state": {"method": "r²SCAN", "program": "dft", "energy_above_hull_meV_per_atom": 38, "magnetic_order": "none"}, "notes_on_the_results": {"notes": ["At Mg1, a coarser mesh of k-points changes the gradient by 31%.", "At Mg2, a coarser mesh of k-points changes the gradient by 7%.", "At Mg3, a coarser mesh of k-points changes the gradient by 146%.", "At Sr1, Sr2 and Ca, a coarser mesh of k-points may change the gradient by up to a quarter, or by 0.04 × 10²¹ V/m² where it is small.", "At Mg3 the asymmetry comes out as 0.00, with Vzz along c, and 25Mg's coupling and highest NQR line as 0.054 and 0.016 MHz. Only Vzz is given as a value, and it shows only that the gradient is near zero, since in a metal so small a one may be mostly the k-mesh's noise."]}, "run_times": {"this_property": ["r²SCAN single point with electric field gradients, 2 runs (10 atoms): 10 s (512 k-points) and 18 s (1,176 k-points) on 16 vCPUs (AMD EPYC)."]}}